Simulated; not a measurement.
{"formula": "Al(OH)2Br·2H2O", "space_group": "C2/c", "property": "band gap", "method": {"name": "HSE06, without phonons or spin–orbit coupling, but for the values that name the coupling", "program": "dft"}, "notes": ["The change that spin–orbit coupling makes to the gap is from HSE06 made self-consistent with it."], "values": {"band_gap_eV": 6.3, "gap_type": "direct", "valence_top_at": "Γ", "conduction_bottom_at": "Γ", "least_direct_gap_eV": 6.3, "band_gap_with_spin_orbit_eV": 6.18, "least_direct_gap_with_spin_orbit_eV": 6.18}, "structure": {"cell": {"a": 9.068, "b": 13.169, "c": 5.142, "beta": 122.93}, "sites": [["Al", "4e", 0, 0.0502, 0.25], ["O", "8f", 0.1312, 0.0403, 0.6764], ["O", "8f", 0.1448, 0.1639, 0.2708], ["H", "8f", 0.0902, 0.2162, 0.1094], ["H", "8f", 0.2387, 0.0741, 0.8272], ["H", "8f", 0.2424, 0.3507, 0.7038], ["Br", "4e", 0, 0.6553, 0.25]], "relaxed_in": "r²SCAN+rVV10", "starting_structure": "a calculated one from the Alexandria database"}, "ground_state": {"method": "r²SCAN+rVV10", "program": "dft", "energy_above_hull_meV_per_atom": 3, "band_gap_eV": 5.44, "magnetic_order": "none"}, "notes_on_the_results": {"on_the_method": {"known_error": "In our tests on 19 crystals other than halides to which it gave over 6 eV, HSE06 missed the measured gap, mostly an edge of absorption, by 0.65 eV on average, and was usually too narrow."}}, "run_times": {"this_property": ["HSE06 single point with band energies (24 atoms, 24 k-points, bands at 6 k-points): 17 s on 16 vCPUs (Intel Xeon).", "r²SCAN+SOC single point with band energies (24 atoms, 24 k-points, with a search for the band edges over many further k-points): 11 s on 16 vCPUs (Intel Xeon).", "HSE06+SOC single point (24 atoms, 24 k-points): 71 s on 16 vCPUs (Intel Xeon).", "r²SCAN single point (24 atoms, 45 k-points): 12 s on 4 vCPUs (Intel Xeon).", "r²SCAN single point (24 atoms, 160 k-points): 10 s on 16 vCPUs (Intel Xeon).", "r²SCAN single point with band energies (24 atoms, 45 k-points, bands at 94 k-points): 6 s on 16 vCPUs (Intel Xeon).", "r²SCAN single point with band energies, 2 runs (24 atoms, 45 k-points): 9 s (bands at 17 k-points) and 11 s (bands at 15 k-points) on 4 vCPUs (Intel Xeon).", "Together these used 33 vCPU-minutes."]}}